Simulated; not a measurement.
{"formula": "MgAu2(SO4)4", "space_group": "Fdd2", "property": "Raman spectrum", "method": {"name": "harmonic modes at Γ, from force constants, Born charges and Raman tensors by perturbation theory in r²SCAN, with Placzek's formula for a powder's areas at 532 nm and 300 K, off resonance", "program": "The DFT code, with our own scripts for the modes, their symmetries and their areas", "known_error": "In our tests on 40 insulators, half of 110 measured Raman lines were met within 1.4%, and nine in ten within 7%; the line of largest area was the one that is measured strongest in 8 of 10 crystals (whose spectra we took from memory), and no efficiency was set against a measured one."}, "notes": ["Strongest means of largest area. Widths aren't calculated, and a narrow line may stand taller.", "Only a few kinds of bond are examined in naming a mode's motion, so it may also stretch others.", "Polar modes are given at their transverse frequencies, with only the Raman area that is scattered within about 15 cm⁻¹ of those. Their longitudinal and oblique waves scatter at other frequencies, and are left out of the lines, the total and the shares.", "Stability away from Γ wasn't calculated.", "The values leave out spin–orbit coupling.", "The remaining notes are on the crystal's structure and ground state.", "In our tests on compounds of Rh, Ir, Pd, Pt or Au with oxygen or a halogen, the gap in r²SCAN was typically 30 to 50% narrower than HSE06's, which may itself be too wide."], "caution": "Some of these results are doubtful; see the notes after them.", "structure": {"cell": {"a": 14.515, "b": 16.761, "c": 10.364}, "sites": [["Mg", "8a", 0, 0, 0.0002], ["Au", "16b", 0.0946, 0.1222, 0.5499], ["S", "16b", 0.0565, 0.1272, 0.2594], ["S", "16b", 0.1122, 0.3798, 0.0949], ["O", "16b", 0.0283, 0.3257, 0.0711], ["O", "16b", 0.0298, 0.3228, 0.7782], ["O", "16b", 0.0492, 0.074, 0.1505], ["O", "16b", 0.0626, 0.0756, 0.8713], ["O", "16b", 0.0665, 0.0732, 0.3767], ["O", "16b", 0.0939, 0.4414, 0.1867], ["O", "16b", 0.1215, 0.1741, 0.7176], ["O", "16b", 0.1191, 0.434, 0.5034]], "relaxed_in": "r²SCAN", "starting_structure": "a calculated one from the Materials Project"}, "values": {"lines_allowed_by_symmetry": 135, "strongest_line_cm-1": 1234, "strongest_line_percent_of_area": 20, "strongest_line_efficiency_1e-9_per_cm_per_sr": 740, "total_efficiency_1e-9_per_cm_per_sr": 3600, "lines": [{"frequency_cm-1": 37, "symmetry": "B1", "area_percent_of_strongest": null, "kinetic_energy_and_motion": "Au 54%, O 32%"}, {"frequency_cm-1": 46, "symmetry": "A1", "area_percent_of_strongest": null, "kinetic_energy_and_motion": "Au 53%, O 32%"}, {"frequency_cm-1": 59, "symmetry": "A2", "area_percent_of_strongest": "<1", "kinetic_energy_and_motion": "Au 77%, O 20%"}, {"frequency_cm-1": 60, "symmetry": "B2", "area_percent_of_strongest": 3, "kinetic_energy_and_motion": "O 64%, Au 18%, S 16%"}, {"frequency_cm-1": 63, "symmetry": "B1", "area_percent_of_strongest": "<1", "kinetic_energy_and_motion": "O 68%, S 23%; shifts SO₄ groups"}, {"frequency_cm-1": 73, "symmetry": "B2", "area_percent_of_strongest": 2, "kinetic_energy_and_motion": "O 56%, Au 30%"}, {"frequency_cm-1": 78, "symmetry": "A1", "area_percent_of_strongest": 2, "kinetic_energy_and_motion": "Au 61%, O 32%"}, {"frequency_cm-1": 82, "symmetry": "A2", "area_percent_of_strongest": 1, "kinetic_energy_and_motion": "O 44%, Au 38%, S 16%"}, {"frequency_cm-1": 85, "symmetry": "B1", "area_percent_of_strongest": "<1", "kinetic_energy_and_motion": "Au 77%, O 22%"}, {"frequency_cm-1": 88, "symmetry": "A1", "area_percent_of_strongest": 5, "kinetic_energy_and_motion": "O 56%, S 22%, Au 21%; shifts SO₄ groups"}, {"frequency_cm-1": 90, "symmetry": "B2", "area_percent_of_strongest": "<1", "kinetic_energy_and_motion": "O 55%, Au 31%"}, {"frequency_cm-1": 92, "symmetry": "A2", "area_percent_of_strongest": 1, "kinetic_energy_and_motion": "O 68%, S 15%, Au 15%"}, {"frequency_cm-1": 95, "symmetry": "A2", "area_percent_of_strongest": "<1", "kinetic_energy_and_motion": "O 55%, Au 23%, S 20%; shifts SO₄ groups"}, {"frequency_cm-1": 96, "symmetry": "A1", "area_percent_of_strongest": 3, "kinetic_energy_and_motion": "O 79%, S 19%; shifts SO₄ groups"}, {"frequency_cm-1": 101, "symmetry": "B1", "area_percent_of_strongest": "<1", "kinetic_energy_and_motion": "O 86%; turns SO₄ groups"}, {"frequency_cm-1": 108, "symmetry": "B2", "area_percent_of_strongest": "<1", "kinetic_energy_and_motion": "Au 60%, O 33%"}, {"frequency_cm-1": 109, "symmetry": "B1", "area_percent_of_strongest": "<1", "kinetic_energy_and_motion": "O 74%, S 21%; shifts SO₄ groups"}, {"frequency_cm-1": 112, "symmetry": "A2", "area_percent_of_strongest": "<1", "kinetic_energy_and_motion": "Au 55%, O 35%"}, {"frequency_cm-1": 125, "symmetry": "A1", "area_percent_of_strongest": 6, "kinetic_energy_and_motion": "O 87%; turns SO₄ groups"}, {"frequency_cm-1": 131, "symmetry": "B2", "area_percent_of_strongest": "<1", "kinetic_energy_and_motion": "O 58%, Au 27%"}, {"frequency_cm-1": 133, "symmetry": "A1", "area_percent_of_strongest": 2, "kinetic_energy_and_motion": "O 89%; turns SO₄ groups"}, {"frequency_cm-1": 134, "symmetry": "B1", "area_percent_of_strongest": 2, "kinetic_energy_and_motion": "O 79%"}, {"frequency_cm-1": 142, "symmetry": "A2", "area_percent_of_strongest": "<1", "kinetic_energy_and_motion": "O 80%, S 15%"}, {"frequency_cm-1": 144, "symmetry": "B1", "area_percent_of_strongest": 1, "kinetic_energy_and_motion": "O 84%"}, {"frequency_cm-1": 148, "symmetry": "A1", "area_percent_of_strongest": "<1", "kinetic_energy_and_motion": "O 79%"}, {"frequency_cm-1": 150, "symmetry": "B2", "area_percent_of_strongest": "<1", "kinetic_energy_and_motion": "O 81%, S 17%"}, {"frequency_cm-1": 168, "symmetry": "B1", "area_percent_of_strongest": 3, "kinetic_energy_and_motion": "O 75%, S 16%"}, {"frequency_cm-1": 169, "symmetry": "B2", "area_percent_of_strongest": "<1", "kinetic_energy_and_motion": "O 75%"}, {"frequency_cm-1": 170, "symmetry": "A2", "area_percent_of_strongest": "<1", "kinetic_energy_and_motion": "O 69%, S 16%"}, {"frequency_cm-1": 181, "symmetry": "A2", "area_percent_of_strongest": "<1", "kinetic_energy_and_motion": "O 91%; turns SO₄ groups"}, {"frequency_cm-1": 189, "symmetry": "A1", "area_percent_of_strongest": 14, "kinetic_energy_and_motion": "O 72%, S 20%; shifts SO₄ groups"}, {"frequency_cm-1": 195, "symmetry": "B2", "area_percent_of_strongest": "<1", "kinetic_energy_and_motion": "O 66%, Au 21%"}, {"frequency_cm-1": 197, "symmetry": "A2", "area_percent_of_strongest": "<1", "kinetic_energy_and_motion": "O 50%, Au 21%, Mg 17%"}, {"frequency_cm-1": 200, "symmetry": "A1", "area_percent_of_strongest": "<1", "kinetic_energy_and_motion": "O 51%, Au 29%"}, {"frequency_cm-1": 207, "symmetry": "A2", "area_percent_of_strongest": "<1", "kinetic_energy_and_motion": "O 87%; turns SO₄ groups"}, {"frequency_cm-1": 213, "symmetry": "B1", "area_percent_of_strongest": "<1", "kinetic_energy_and_motion": "O 65%, Au 24%"}, {"frequency_cm-1": 214, "symmetry": "B2", "area_percent_of_strongest": "<1", "kinetic_energy_and_motion": "O 81%, S 16%"}, {"frequency_cm-1": 221, "symmetry": "B1", "area_percent_of_strongest": "<1", "kinetic_energy_and_motion": "O 68%"}, {"frequency_cm-1": 225, "symmetry": "A1", "area_percent_of_strongest": "<1", "kinetic_energy_and_motion": "O 75%"}, {"frequency_cm-1": 237, "symmetry": "B2", "area_percent_of_strongest": "<1", "kinetic_energy_and_motion": "O 66%, Mg 26%"}, {"frequency_cm-1": 254, "symmetry": "A2", "area_percent_of_strongest": "<1", "kinetic_energy_and_motion": "O 65%, Mg 18%, S 17%"}, {"frequency_cm-1": 256, "symmetry": "B2", "area_percent_of_strongest": 2, "kinetic_energy_and_motion": "O 68%, Mg 18%"}, {"frequency_cm-1": 260, "symmetry": "A1", "area_percent_of_strongest": 9, "kinetic_energy_and_motion": "O 44%, Mg 41%"}, {"frequency_cm-1": 261, "symmetry": "B1", "area_percent_of_strongest": 2, "kinetic_energy_and_motion": "Mg 44%, O 34%"}, {"frequency_cm-1": 262, "symmetry": "A2", "area_percent_of_strongest": "<1", "kinetic_energy_and_motion": "O 67%, Mg 23%"}, {"frequency_cm-1": 276, "symmetry": "B1", "area_percent_of_strongest": 2, "kinetic_energy_and_motion": "O 87%"}, {"frequency_cm-1": 276, "symmetry": "A2", "area_percent_of_strongest": "<1", "kinetic_energy_and_motion": "O 79%"}, {"frequency_cm-1": 276, "symmetry": "B2", "area_percent_of_strongest": 1, "kinetic_energy_and_motion": "O 62%, Mg 25%"}, {"frequency_cm-1": 282, "symmetry": "B2", "area_percent_of_strongest": "<1", "kinetic_energy_and_motion": "O 68%, Au 18%"}, {"frequency_cm-1": 287, "symmetry": "A1", "area_percent_of_strongest": 54, "kinetic_energy_and_motion": "O 87%; turns SO₄ groups"}, {"frequency_cm-1": 289, "symmetry": "A2", "area_percent_of_strongest": "<1", "kinetic_energy_and_motion": "O 75%, Au 20%"}, {"frequency_cm-1": 289, "symmetry": "B1", "area_percent_of_strongest": 2, "kinetic_energy_and_motion": "O 53%, Mg 24%"}, {"frequency_cm-1": 292, "symmetry": "A1", "area_percent_of_strongest": 4, "kinetic_energy_and_motion": "O 75%, Au 19%"}, {"frequency_cm-1": 293, "symmetry": "B2", "area_percent_of_strongest": 3, "kinetic_energy_and_motion": "O 47%, Mg 42%"}, {"frequency_cm-1": 296, "symmetry": "B1", "area_percent_of_strongest": "<1", "kinetic_energy_and_motion": "O 76%"}, {"frequency_cm-1": 317, "symmetry": "A1", "area_percent_of_strongest": 1, "kinetic_energy_and_motion": "O 62%, S 20%, Au 18%"}, {"frequency_cm-1": 320, "symmetry": "A1", "area_percent_of_strongest": 1, "kinetic_energy_and_motion": "O 66%, Mg 19%"}, {"frequency_cm-1": 325, "symmetry": "A2", "area_percent_of_strongest": "<1", "kinetic_energy_and_motion": "O 67%, S 17%"}, {"frequency_cm-1": 328, "symmetry": "B1", "area_percent_of_strongest": "<1", "kinetic_energy_and_motion": "Mg 52%, O 39%; stretches Mg–O"}, {"frequency_cm-1": 335, "symmetry": "B2", "area_percent_of_strongest": 2, "kinetic_energy_and_motion": "O 56%, Mg 25%"}, {"frequency_cm-1": 341, "symmetry": "A2", "area_percent_of_strongest": "<1", "kinetic_energy_and_motion": "O 61%, S 21%, Au 16%"}, {"frequency_cm-1": 350, "symmetry": "B1", "area_percent_of_strongest": "<1", "kinetic_energy_and_motion": "O 43%, Mg 38%; stretches Mg–O"}, {"frequency_cm-1": 355, "symmetry": "B2", "area_percent_of_strongest": "<1", "kinetic_energy_and_motion": "O 49%, Mg 28%; stretches Mg–O"}, {"frequency_cm-1": 398, "symmetry": "B2", "area_percent_of_strongest": "<1", "kinetic_energy_and_motion": "O 97%; bends SO₄ groups"}, {"frequency_cm-1": 400, "symmetry": "A2", "area_percent_of_strongest": "<1", "kinetic_energy_and_motion": "O 97%; bends SO₄ groups"}, {"frequency_cm-1": 432, "symmetry": "A2", "area_percent_of_strongest": "<1", "kinetic_energy_and_motion": "O 99%; bends SO₄ groups"}, {"frequency_cm-1": 433, "symmetry": "B2", "area_percent_of_strongest": "<1", "kinetic_energy_and_motion": "O 98%; bends SO₄ groups"}, {"frequency_cm-1": 435, "symmetry": "B1", "area_percent_of_strongest": "<1", "kinetic_energy_and_motion": "O 99%; bends SO₄ groups"}, {"frequency_cm-1": 435, "symmetry": "A1", "area_percent_of_strongest": "<1", "kinetic_energy_and_motion": "O 99%; bends SO₄ groups"}, {"frequency_cm-1": 440, "symmetry": "B1", "area_percent_of_strongest": "<1", "kinetic_energy_and_motion": "O 97%; bends SO₄ groups"}, {"frequency_cm-1": 442, "symmetry": "A1", "area_percent_of_strongest": "<1", "kinetic_energy_and_motion": "O 98%; bends SO₄ groups"}, {"frequency_cm-1": 544, "symmetry": "B2", "area_percent_of_strongest": "<1", "kinetic_energy_and_motion": "O 97%; bends SO₄ groups"}, {"frequency_cm-1": 545, "symmetry": "A2", "area_percent_of_strongest": 1, "kinetic_energy_and_motion": "O 98%; bends SO₄ groups"}, {"frequency_cm-1": 549, "symmetry": "B1", "area_percent_of_strongest": 3, "kinetic_energy_and_motion": "O 80%, S 19%; bends SO₄ groups"}, {"frequency_cm-1": 552, "symmetry": "A1", "area_percent_of_strongest": 33, "kinetic_energy_and_motion": "O 81%, S 19%; bends SO₄ groups"}, {"frequency_cm-1": 556, "symmetry": "B1", "area_percent_of_strongest": 2, "kinetic_energy_and_motion": "O 85%; bends SO₄ groups"}, {"frequency_cm-1": 561, "symmetry": "A1", "area_percent_of_strongest": 30, "kinetic_energy_and_motion": "O 79%, S 21%; bends SO₄ groups"}, {"frequency_cm-1": 562, "symmetry": "A2", "area_percent_of_strongest": "<1", "kinetic_energy_and_motion": "O 71%, S 29%; bends SO₄ groups"}, {"frequency_cm-1": 565, "symmetry": "B2", "area_percent_of_strongest": "<1", "kinetic_energy_and_motion": "O 70%, S 28%; bends SO₄ groups"}, {"frequency_cm-1": 569, "symmetry": "A2", "area_percent_of_strongest": "<1", "kinetic_energy_and_motion": "O 74%, S 25%; bends SO₄ groups"}, {"frequency_cm-1": 570, "symmetry": "A1", "area_percent_of_strongest": 9, "kinetic_energy_and_motion": "O 73%, S 26%; bends SO₄ groups"}, {"frequency_cm-1": 570, "symmetry": "B1", "area_percent_of_strongest": 3, "kinetic_energy_and_motion": "O 69%, S 30%; bends SO₄ groups"}, {"frequency_cm-1": 571, "symmetry": "B2", "area_percent_of_strongest": 1, "kinetic_energy_and_motion": "O 72%, S 27%; bends SO₄ groups"}, {"frequency_cm-1": 574, "symmetry": "A1", "area_percent_of_strongest": 1, "kinetic_energy_and_motion": "O 66%, S 32%; bends SO₄ groups"}, {"frequency_cm-1": 576, "symmetry": "B1", "area_percent_of_strongest": 1, "kinetic_energy_and_motion": "O 64%, S 34%; bends SO₄ groups"}, {"frequency_cm-1": 578, "symmetry": "A2", "area_percent_of_strongest": "<1", "kinetic_energy_and_motion": "O 69%, S 30%; bends SO₄ groups"}, {"frequency_cm-1": 580, "symmetry": "B2", "area_percent_of_strongest": "<1", "kinetic_energy_and_motion": "O 72%, S 26%; bends SO₄ groups"}, {"frequency_cm-1": 584, "symmetry": "B2", "area_percent_of_strongest": "<1", "kinetic_energy_and_motion": "O 67%, S 30%; bends SO₄ groups"}, {"frequency_cm-1": 585, "symmetry": "A1", "area_percent_of_strongest": 3, "kinetic_energy_and_motion": "O 74%, S 26%; bends SO₄ groups"}, {"frequency_cm-1": 587, "symmetry": "B1", "area_percent_of_strongest": "<1", "kinetic_energy_and_motion": "O 71%, S 26%; bends SO₄ groups"}, {"frequency_cm-1": 590, "symmetry": "A2", "area_percent_of_strongest": "<1", "kinetic_energy_and_motion": "O 70%, S 28%; bends SO₄ groups"}, {"frequency_cm-1": 605, "symmetry": "B2", "area_percent_of_strongest": "<1", "kinetic_energy_and_motion": "O 94%; bends SO₄ groups"}, {"frequency_cm-1": 606, "symmetry": "A2", "area_percent_of_strongest": "<1", "kinetic_energy_and_motion": "O 94%; bends SO₄ groups"}, {"frequency_cm-1": 608, "symmetry": "A1", "area_percent_of_strongest": 1, "kinetic_energy_and_motion": "O 92%; bends SO₄ groups"}, {"frequency_cm-1": 614, "symmetry": "B1", "area_percent_of_strongest": "<1", "kinetic_energy_and_motion": "O 92%; bends SO₄ groups"}, {"frequency_cm-1": 656, "symmetry": "B1", "area_percent_of_strongest": 4, "kinetic_energy_and_motion": "O 79%, S 21%; bends SO₄ groups"}, {"frequency_cm-1": 660, "symmetry": "A1", "area_percent_of_strongest": 30, "kinetic_energy_and_motion": "O 79%, S 20%; bends SO₄ groups"}, {"frequency_cm-1": 670, "symmetry": "A2", "area_percent_of_strongest": "<1", "kinetic_energy_and_motion": "O 80%, S 19%; bends SO₄ groups"}, {"frequency_cm-1": 673, "symmetry": "B2", "area_percent_of_strongest": 2, "kinetic_energy_and_motion": "O 81%, S 18%; bends SO₄ groups"}, {"frequency_cm-1": 699, "symmetry": "A1", "area_percent_of_strongest": "<1", "kinetic_energy_and_motion": "O 79%, S 18%; bends SO₄ groups"}, {"frequency_cm-1": 703, "symmetry": "B1", "area_percent_of_strongest": "<1", "kinetic_energy_and_motion": "O 79%, S 18%; bends SO₄ groups"}, {"frequency_cm-1": 706, "symmetry": "B2", "area_percent_of_strongest": "<1", "kinetic_energy_and_motion": "O 77%, S 18%; bends SO₄ groups"}, {"frequency_cm-1": 716, "symmetry": "A2", "area_percent_of_strongest": "<1", "kinetic_energy_and_motion": "O 80%, S 16%; bends SO₄ groups"}, {"frequency_cm-1": 868, "symmetry": "A1", "area_percent_of_strongest": 4, "kinetic_energy_and_motion": "O 70%, S 30%; stretches S–O antisymmetrically"}, {"frequency_cm-1": 870, "symmetry": "B1", "area_percent_of_strongest": 1, "kinetic_energy_and_motion": "O 70%, S 30%; stretches S–O antisymmetrically"}, {"frequency_cm-1": 883, "symmetry": "B2", "area_percent_of_strongest": 2, "kinetic_energy_and_motion": "O 70%, S 30%; stretches S–O antisymmetrically"}, {"frequency_cm-1": 895, "symmetry": "A2", "area_percent_of_strongest": "<1", "kinetic_energy_and_motion": "O 71%, S 29%; stretches S–O antisymmetrically"}, {"frequency_cm-1": 918, "symmetry": "B2", "area_percent_of_strongest": "<1", "kinetic_energy_and_motion": "O 84%, S 16%; stretches S–O"}, {"frequency_cm-1": 921, "symmetry": "A1", "area_percent_of_strongest": 16, "kinetic_energy_and_motion": "O 84%, S 15%; stretches S–O"}, {"frequency_cm-1": 922, "symmetry": "B1", "area_percent_of_strongest": 9, "kinetic_energy_and_motion": "O 85%; stretches S–O"}, {"frequency_cm-1": 923, "symmetry": "A2", "area_percent_of_strongest": "<1", "kinetic_energy_and_motion": "O 80%, S 19%; stretches S–O"}, {"frequency_cm-1": 947, "symmetry": "A2", "area_percent_of_strongest": "<1", "kinetic_energy_and_motion": "O 85%; stretches S–O"}, {"frequency_cm-1": 951, "symmetry": "B1", "area_percent_of_strongest": 4, "kinetic_energy_and_motion": "O 82%, S 17%; stretches S–O"}, {"frequency_cm-1": 951, "symmetry": "B2", "area_percent_of_strongest": 1, "kinetic_energy_and_motion": "O 85%; stretches S–O"}, {"frequency_cm-1": 956, "symmetry": "A1", "area_percent_of_strongest": 32, "kinetic_energy_and_motion": "O 88%; stretches S–O"}, {"frequency_cm-1": 961, "symmetry": "B1", "area_percent_of_strongest": 4, "kinetic_energy_and_motion": "O 70%, S 30%; stretches S–O antisymmetrically"}, {"frequency_cm-1": 966, "symmetry": "A1", "area_percent_of_strongest": 4, "kinetic_energy_and_motion": "O 66%, S 34%; stretches S–O antisymmetrically"}, {"frequency_cm-1": 1004, "symmetry": "A2", "area_percent_of_strongest": "<1", "kinetic_energy_and_motion": "O 61%, S 39%; stretches S–O antisymmetrically"}, {"frequency_cm-1": 1032, "symmetry": "B2", "area_percent_of_strongest": 3, "kinetic_energy_and_motion": "O 59%, S 41%; stretches S–O antisymmetrically"}, {"frequency_cm-1": 1155, "symmetry": "B2", "area_percent_of_strongest": "<1", "kinetic_energy_and_motion": "O 74%, S 26%; stretches S–O"}, {"frequency_cm-1": 1159, "symmetry": "B1", "area_percent_of_strongest": 2, "kinetic_energy_and_motion": "O 74%, S 26%; stretches S–O"}, {"frequency_cm-1": 1162, "symmetry": "A1", "area_percent_of_strongest": 5, "kinetic_energy_and_motion": "O 73%, S 26%; stretches S–O"}, {"frequency_cm-1": 1164, "symmetry": "A2", "area_percent_of_strongest": "<1", "kinetic_energy_and_motion": "O 72%, S 28%; stretches S–O antisymmetrically"}, {"frequency_cm-1": 1172, "symmetry": "A2", "area_percent_of_strongest": "<1", "kinetic_energy_and_motion": "O 74%, S 26%; stretches S–O"}, {"frequency_cm-1": 1178, "symmetry": "B2", "area_percent_of_strongest": 1, "kinetic_energy_and_motion": "O 73%, S 27%; stretches S–O antisymmetrically"}, {"frequency_cm-1": 1202, "symmetry": "B1", "area_percent_of_strongest": 1, "kinetic_energy_and_motion": "O 70%, S 30%; stretches S–O antisymmetrically"}, {"frequency_cm-1": 1234, "symmetry": "A1", "area_percent_of_strongest": 100, "kinetic_energy_and_motion": "O 69%, S 31%; stretches S–O antisymmetrically"}, {"frequency_cm-1": 1289, "symmetry": "A1", "area_percent_of_strongest": 6, "kinetic_energy_and_motion": "O 57%, S 43%; stretches S–O antisymmetrically"}, {"frequency_cm-1": 1296, "symmetry": "B1", "area_percent_of_strongest": 2, "kinetic_energy_and_motion": "O 57%, S 43%; stretches S–O antisymmetrically"}, {"frequency_cm-1": 1303, "symmetry": "B2", "area_percent_of_strongest": "<1", "kinetic_energy_and_motion": "O 57%, S 43%; stretches S–O antisymmetrically"}, {"frequency_cm-1": 1325, "symmetry": "A1", "area_percent_of_strongest": 15, "kinetic_energy_and_motion": "O 57%, S 43%; stretches S–O antisymmetrically"}, {"frequency_cm-1": 1325, "symmetry": "B1", "area_percent_of_strongest": 4, "kinetic_energy_and_motion": "O 57%, S 43%; stretches S–O antisymmetrically"}, {"frequency_cm-1": 1327, "symmetry": "B2", "area_percent_of_strongest": 1, "kinetic_energy_and_motion": "O 56%, S 44%; stretches S–O antisymmetrically"}, {"frequency_cm-1": 1337, "symmetry": "A2", "area_percent_of_strongest": "<1", "kinetic_energy_and_motion": "O 56%, S 44%; stretches S–O antisymmetrically"}, {"frequency_cm-1": 1375, "symmetry": "A2", "area_percent_of_strongest": "<1", "kinetic_energy_and_motion": "O 57%, S 43%; stretches S–O antisymmetrically"}], "optical_modes_by_where_symmetry_allows_them": {"Raman": "34A2", "Raman and infrared": "33A1 + 34B1 + 34B2"}, "mean_electronic_permittivity": 3.2}, "ground_state": {"method": "r²SCAN", "program": "dft", "energy_above_hull_meV_per_atom": 0, "magnetic_order": "none"}, "notes_on_the_results": {"notes": ["Its lines under 50 cm⁻¹ aren't counted among the strongest, in the shares or in the efficiencies. They lie close to the laser's own line, and their areas go nearly as the inverse square of an unsure frequency. As calculated, and in percent of the strongest line above 50 cm⁻¹, those areas are under 1 at 37 and under 1 at 46 cm⁻¹.", "In the vibration at 1234 cm⁻¹, with the largest move of an atom taken as 0.1 Å, the first-order changes of length include −0.05 to +0.14 Å for S–O (1.43 to 1.54 Å long, and changing most at 1.44) and −0.10 to −0.05 Å for Mg–O (2.05 to 2.12 Å long, and changing most at 2.12).", "For the three strongest lines above 50 cm⁻¹, the sites with at least 15% of the kinetic energy are: O3 (26%), S1 (21%) and O8 (21%) in the A1 line at 1234 cm⁻¹; O8 (33%) and O3 (20%) in the A1 line at 287 cm⁻¹; O2 (27%), O3 (20%), S1 (18%) and O5 (15%) in the A1 line at 552 cm⁻¹. An element's sites are numbered in the structure's order.", "With a least direct gap of only 2.31 eV in r²SCAN, the Raman strengths are rough, and in our test a gap of 1.2 eV gave ZnO the wrong strongest line. They grow fast as a gap narrows, so any error in the gap shows in them, and a laser of 2.33 eV that is near the real gap, or above it, gives other strengths, by resonance."]}, "run_times": {"this_property": ["r²SCAN DFPT Γ-point phonons, permittivity and Born charges with their ground state (46 atoms, 3×3×3 k-mesh, further k-points of its own for the field's response): 3.6 min on 16 vCPUs (AMD EPYC).", "r²SCAN DFPT Raman tensors and χ⁽²⁾ with their ground state (46 atoms, 3×3×3 k-mesh, further k-points of its own for the field's response): 2.3 min on 16 vCPUs (AMD EPYC).", "Together these used 94 vCPU-minutes."]}}